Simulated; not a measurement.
{"formula": "CuAuSn", "space_group": "I4/mmm", "property": "surface energy and work function", "of": {"face": "(1 1 0)", "termination": "half a plane of Cu, with AuSn at 1.45 Å beneath it as cut"}, "method": {"name": "r²SCAN on a slab", "program": "dft", "known_error": "In our r²SCAN tests, work functions were 0.2 eV too low on average and up to 0.7 (37 faces of 16 crystals), and five elements' mean surface energies within 21% of measurement; compounds' are untested."}, "notes": ["The surface stress is rough: in our test on one face of a metal, it went from 0.8 to 1.9 N/m with the mesh and the thickness.", "The cut leaves half of one plane on each side, and a face that ends in a whole plane can have very different values.", "The cut breaks 10.7 Au–Sn (2.92 Å), 10.7 Cu–Au (2.66 Å), 10.7 Cu–Sn (2.86 Å) and 5.4 Cu–Cu (2.91 Å) bonds per nm², for the two new faces together.", "The slab is bare and stoichiometric. A learned potential (PET-OMat) chose its cut and starting positions, from which r²SCAN relaxed it. A reconstruction may have been missed, and no other thickness was tried.", "The values leave out spin–orbit coupling."], "values": {"surface_energy_J_per_m2": 0.77, "work_function_eV": 4.48, "tensile_surface_stress_averaged_over_directions_N_per_m": 0.7, "outer_atoms_move_out_from_slab_middle_A": {"Cu": -0.57}}, "structure": {"cell": {"a": 4.109, "c": 12.839}, "sites": [["Cu", "4c", 0, 0.5, 0], ["Au", "4e", 0, 0, 0.1312], ["Sn", "4e", 0, 0, 0.3451]], "relaxed_in": "r²SCAN", "starting_structure": "a calculated one from the Materials Project", "slab": {"atoms": 60, "thickness_A": 14.5, "surface_cell": {"a": 5.81, "b": 12.84, "gamma": 90.0}}}, "ground_state": {"method": "r²SCAN", "program": "dft", "energy_above_hull_meV_per_atom": 24, "magnetic_order": "none"}, "notes_on_the_results": {"notes": ["Another cut of this face gives 0.82 J/m², as the mean of its two sides."]}, "run_times": {"this_property": ["The learned potential PET-OMat, first guess at the structure, which DFT may not use (6 atoms): 13 s on 4 vCPUs (AMD EPYC).", "The learned potential PET-OMat, screening and relaxations of candidate slabs, 3 runs (at most 112 atoms): from 43 s (1 face) to 3.1 min (12 faces) on 16 vCPUs, summing to 4.8 min.", "r²SCAN relaxation in a fixed cell (12 atoms, 81 k-points, cell with vacuum, 4 steps): 13 s on 4 vCPUs (AMD EPYC 9R45).", "r²SCAN relaxation in a fixed cell, 4 runs (cell with vacuum, 5 steps): from 48 s (30 atoms, 49 k-points) to 2.1 min (48 atoms, 30 k-points) on 16 vCPUs (AMD EPYC), summing to 6.7 min.", "r²SCAN relaxation in a fixed cell (60 atoms, 21 k-points, cell with vacuum, 5 steps): 6 s on one H100 GPU.", "r²SCAN single point, 4 runs: from 39 s (12 atoms, 196 k-points, cell with vacuum) to 82 s (6 atoms, 1,904 k-points) on 4 vCPUs, summing to 4.0 min.", "r²SCAN single point, 7 runs: from 59 s (12 atoms, 952 k-points) to 3.7 min (60 atoms, 50 k-points, cell with vacuum) on 16 vCPUs, summing to 14 min.", "Together these used 7.2 vCPU-hours and 6 s of an H100.", "These runs were for 6 cuts of its faces together."]}}